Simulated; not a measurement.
{"formula": "InTiTe2", "space_group": "R3m", "property": "orbital make-up of the electronic states", "method": {"name": "r²SCAN+rVV10, with Löwdin's projections of the states", "program": "our DFT code", "known_error": "In our tests on 61 crystals, our DFT code and VASP agreed within 0.05 eV on a centre and 1 point on a share nine times in ten, but another choice of orbitals often changes a share by 10 to 60% of itself, and typically moves a centre by 0.1 eV, or by 0.3 for an early metal's d and 0.7 for a metal's p."}, "notes": ["Our DFT code projects the states on free atoms' orbitals, made orthogonal by Löwdin's method, and our own script averages over energy, so counts and shares are approximate.", "A shell's centre is the mean energy of the middle 80% of its filled states, over all its element's atoms, and its marks are the means around their 10% and 90% points. Its count includes its share of the bonds, so a formally empty shell has one too.", "Energies are from the Fermi level, and states are counted down to −17 eV. A shell may have gaps between its marks, so its centre is a mean and needn't be a level. Weight in a distant band can pull a mark far out, and the centre too.", "Densities of states are of both spins, and are converged to about 5%, except beside narrow peaks and in dips. Those at the Fermi level are averaged over about 0.1 eV, so beside a steep edge they take in its tail.", "The rest of the states lies in shells that aren't named, such as most elements' outer s, or in no orbital, as between the atoms. Most metals' empty p shells aren't projected on, so their neighbours' counts and shares take in part of that weight.", "These states are calculated without spin–orbit coupling, which would split In 5p and Te 5p.", "The remaining notes are on the crystal's structure and ground state.", "r²SCAN+rVV10 can give a metal moments that are too large, or that the real one lacks, and can choose the wrong order."], "caution": "The crystal's structure or ground state is in some doubt; see the notes after the results.", "structure": {"cell": {"a": 3.936, "c": 24.614}, "sites": [["In", "3a", 0, 0, 0], ["Ti", "3a", 0, 0, 0.1652], ["Te", "3a", 0, 0, 0.5655], ["Te", "3a", 0, 0, 0.7636]], "relaxed_in": "r²SCAN+rVV10", "starting_structure": "a calculated one from the Alexandria database"}, "values": {"filled_shells": {"In 5s": {"electrons_per_atom": 1.8, "centre_eV": -4.27, "lower_mark_eV": -6.9, "upper_mark_eV": -1.6}, "In 5p": {"electrons_per_atom": 1.2, "centre_eV": null, "lower_mark_eV": null, "upper_mark_eV": -1.4}, "Ti 3d": {"electrons_per_atom": 2.8, "centre_eV": -2.07, "lower_mark_eV": -5.5, "upper_mark_eV": -0.3}, "Te 5s": {"electrons_per_atom": 1.7, "centre_eV": -11.75, "lower_mark_eV": -12.5, "upper_mark_eV": -9.4}, "Te 5p": {"electrons_per_atom": 4.5, "centre_eV": -3.34, "lower_mark_eV": -5.6, "upper_mark_eV": -1.6}}, "states_at_the_fermi_level_per_eV_per_atom": 0.16, "mean_states_per_eV_per_atom_in_ranges_from_the_fermi_level": {"−1.5 to 0 eV": 0.32, "−0.3 to 0 eV": 0.43, "0 to 0.3 eV": 0.68, "0 to 1.5 eV": 0.87}, "shares_at_the_fermi_level_percent": {"Ti 3d": 57, "Te 5p": 23, "In 5p": 13, "In 5s": 3, "Te 5s": 1, "the rest": 2}, "states_at_the_fermi_level_per_eV_per_atom_of_its_element": {"In 5s": 0.022, "In 5p": 0.086, "Ti 3d": 0.36, "Te 5s": 0.003, "Te 5p": 0.075}}, "ground_state": {"method": "r²SCAN+rVV10", "program": "our DFT code", "energy_above_hull_meV_per_atom": 77, "magnetic_order": "antiferromagnetic", "kind_of_order_is_decided_in_this_method": false}, "notes_on_the_results": {"notes": ["Part of In 5p lies far down, among the s bands, which pull its lower mark down to −12.0 eV, and can pull its centre too, which comes out at −5.24 eV, so neither is given as a value.", "Within 1.5 eV of the Fermi level the density of states, per eV and atom and averaged over about 0.1 eV, is highest (1.29) at the upper end of that range. Within 1.5 eV of the Fermi level it is lowest (0.15) at −0.05 eV.", "The remaining notes are on the crystal's structure and ground state.", "The magnetic order is undecided, since the lowest states are too close to rank with confidence.", "The Ti ions lie on a symmetry axis and, by a rough count from the net moment, may have their d level partly filled, and no run started from a Jahn–Teller distortion that alternates from ion to ion. So r²SCAN+rVV10 could have missed a gap that needs such a distortion, or an order of the orbitals or charges.", "Spin–orbit coupling takes the ground state's density of states at the Fermi level from 0.16 to 0.22 per eV per atom."]}, "run_times": {"this_property": ["Our DFT code, r²SCAN+rVV10 single point with density of states (8 atoms, 10×10×10 k-mesh, 19×19×19 k-mesh for the density of states, spin-polarised): 4.5 min on 16 vCPUs (Intel Xeon)."]}}